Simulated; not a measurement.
{"formula": "CrFe4Pt", "space_group": "F-43m", "property": "magnetic moments under pressure", "method": {"name": "r²SCAN, from cells of slightly less and more volume with the shape and atoms relaxed, at 0 K", "program": "dft", "known_error": "In our tests of r²SCAN on three strongly magnetic metals, the net moment's fall with pressure was within 12% of the measured one in two of them, but three times too small in YFe₂, and in 29 crystals whose d ln m/d ln V was 1 or more, another meta-GGA found no magnetic order in half, and typically differed by a factor of two in the rest."}, "notes": ["The values leave out spin–orbit coupling.", "The remaining notes are on the crystal's structure and ground state.", "r²SCAN puts the magnetic metals Cr, Fe and Co too low in energy beside many of their compounds, so one that has been made can seem unstable, most of all where that element is among its competing phases.", "r²SCAN can give a metal moments that are too large, or that the real one lacks, and can choose the wrong order."], "structure": {"cell": {"a": 6.759}, "sites": [["Cr", "4a", 0, 0, 0], ["Fe", "16e", 0.625, 0.625, 0.625], ["Pt", "4c", 0.25, 0.25, 0.25]], "relaxed_in": "r²SCAN", "starting_structure": "a calculated one from the Alexandria database"}, "values": {"log_moment_slope_with_log_volume": 0.71, "hydrostatic_bulk_modulus_GPa": 162}, "ground_state": {"method": "r²SCAN", "program": "dft", "energy_above_hull_meV_per_atom": 93, "magnetic_order": "ferrimagnetic"}, "notes_on_the_results": {"notes": ["With 2% less and more volume (steps of 0.02 in ln V), and the shape and atoms relaxed, in the same magnetic order, the pressure changes by +3.37 and −3.09 GPa, which is a bulk modulus of 162 GPa.", "The integral of the spin density's size, which is 2.60 μB per atom, changes by −1.45% when squeezed and by +1.40% when stretched, so d ln m/d ln V is 0.71. The net moment changes by −0.050 and +0.053 μB per formula unit."]}, "run_times": {"this_property": ["r²SCAN relaxation in a fixed cell, 3 runs (6 atoms, 11×11×11 k-mesh, spin-polarised): from 8 s (2 steps) to 18 s (3 steps) on 16 vCPUs, summing to 35 s."]}}